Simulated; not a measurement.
{"formula": "CoGa", "space_group": "Pm-3m", "property": "Bader charges", "method": {"name": "r²SCAN, with Bader's analysis of the density", "program": "our DFT code", "known_error": "In our tests on over 100 crystals, our DFT code's and VASP's mean charges of an element differed by 0.01 e in the median, and by about 0.3 e at most, in perchlorates, where our DFT code's match a calculation with all the electrons."}, "notes": ["A Bader charge is not an oxidation state: in a salt it's usually smaller, and in an alloy it also counts how the atoms share the space.", "Our own script averages the atoms' charges, and gives any maximum of the density on a bond between two like atoms of a non-metal or metalloid to those atoms.", "Electrons between the atoms, as in an electride, count as an atom's unless the density has a maximum there.", "The remaining notes are on the crystal's structure and ground state.", "r²SCAN can give a metal moments that are too large, or that the real one lacks, and can choose the wrong order."], "caution": "The crystal's structure or ground state is in some doubt; see the notes after the results.", "structure": {"cell": {"a": 2.856}, "sites": [["Co", "1a", 0, 0, 0], ["Ga", "1b", 0.5, 0.5, 0.5]], "relaxed_in": "r²SCAN", "starting_structure": "a measured one from the Crystallography Open Database"}, "values": {"mean_charges_e": {"Co": -0.33, "Ga": 0.33}, "mean_basin_volumes_Å3": {"Co": 11.9, "Ga": 11.4}}, "ground_state": {"method": "r²SCAN", "program": "our DFT code", "energy_above_hull_meV_per_atom": 0, "magnetic_order": "antiferromagnetic"}, "notes_on_the_results": {"notes": ["The remaining notes are on the crystal's structure and ground state.", "In its magnetic order, a distortion strains the crystal by up to 1.9%, which is averaged out in the structure that is given."]}, "run_times": {"this_property": ["Our DFT code, r²SCAN single point with Bader charges (4 atoms, 4,536 k-points, spin-polarised): 72 s on 4 vCPUs (Intel Xeon)."]}}